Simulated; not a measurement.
{"formula": "Rb3U2PuO9", "space_group": "P3m1", "property": "orbital make-up of the electronic states", "method": {"name": "r²SCAN+U (U = 1 eV on uranium and 1 eV on Pu), with Löwdin's projections of the states", "program": "dft", "known_error": "We haven't tested it with a U on an f shell, and without a U another choice of orbitals often changes a share by 10 to 60% of itself, and typically moves a centre by 0.1 eV, or by 0.3 for an early metal's d and 0.7 for a metal's p."}, "notes": ["The DFT code projects the states on free atoms' orbitals, made orthogonal by Löwdin's method, and our own script averages over energy, so counts and shares are approximate.", "A shell's centre is the mean energy of the middle 80% of its filled states, over all its element's atoms, and its marks are the means around their 10% and 90% points. Its count includes its share of the bonds, so a formally empty shell has one too.", "What a shell has below the lowest energy that is counted, as in the 2s bands of N, O and F, is left out, so its count can be short.", "Energies are from the valence-band top, and states are counted down to −12 eV, or −17 for Rb 4p. A shell may have gaps between its marks, so its centre is a mean and needn't be a level. Weight in a distant band can pull a mark far out, and the centre too.", "The U lowers the filled states of the shell that it acts on and raises the empty ones, so these figures depend on its size.", "In reality the 5f states of U and Pu are much changed by spin–orbit coupling and by correlation, which are left out, so their figures are only a rough guide.", "The shares of the highest filled and the lowest empty state are means over any states that are degenerate with them. Those within 0.3 eV can differ, since a flatter band nearby can outweigh that state.", "The rest of the states lies in shells that aren't named, such as most elements' outer s, or in no orbital, as between the atoms. Most metals' empty p shells aren't projected on, so their neighbours' counts and shares take in part of that weight.", "The d shells of U and Pu are wide enough to take in part of the neighbours' states, so their weight in the filled states can be too high.", "These states are calculated without spin–orbit coupling, which would split Rb 4p.", "The remaining notes are on the crystal's structure and ground state.", "The ground state's moments on uranium and plutonium are the spins alone, without the orbital moments that spin–orbit coupling brings. The real moments on uranium and plutonium, and their order, may be quite different, or they may vanish.", "In our tests on UO₂, CeO₂ and CeF₃, the gap in r²SCAN+U was about 1 to 3 eV too narrow (against the measured gaps in Chen and Kaltsoyannis, J. Phys. Chem. C 126, 11426, 2022; Lukens et al., Chemical Science, 2023; and Itoh et al., Journal of Luminescence, 2009).", "With spin–orbit coupling a gap in r²SCAN+U is usually too narrow, so it needn't be nearer the real one than the gap without.", "r²SCAN+U can choose the wrong magnetic order, or give one to a crystal that really has none.", "With a U, an order of the f orbitals can distort a crystal far more than it really does."], "caution": "The crystal's structure or ground state is in some doubt; see the notes after the results.", "values": {"filled_shells": {"Rb 4p": {"electrons_per_atom": 5.9, "centre_eV": -9.76, "lower_mark_eV": -9.9, "upper_mark_eV": -9.4}, "U 6d": {"electrons_per_atom": 1.7, "centre_eV": -3.74, "lower_mark_eV": -6.0, "upper_mark_eV": -2.6}, "U 5f": {"electrons_per_atom": 2.5, "centre_eV": -2.13, "lower_mark_eV": -3.4, "upper_mark_eV": 0.0}, "Pu 6d": {"electrons_per_atom": 1.4, "centre_eV": -3.43, "lower_mark_eV": -6.7, "upper_mark_eV": -2.2}, "Pu 5f": {"electrons_per_atom": 4.8, "centre_eV": -1.55, "lower_mark_eV": -3.2, "upper_mark_eV": -0.4}, "O 2p": {"electrons_per_atom": 4.7, "centre_eV": -2.66, "lower_mark_eV": -4.2, "upper_mark_eV": -1.4}}, "shares_within_0.3_eV_of_the_valence_band_top_percent": {"U 5f": 88, "Pu 5f": 7, "O 2p": 4, "the rest": 1}, "shares_within_0.3_eV_of_the_conduction_band_bottom_percent": {"U 5f": 70, "Pu 5f": 27, "O 2p": 2, "the rest": 1}, "shares_of_the_highest_filled_state_percent": {"U 5f": 99, "the rest": 1}, "shares_of_the_lowest_empty_state_percent": {"U 5f": 99, "Pu 5f": 1}}, "structure": {"cell": {"a": 6.129, "c": 7.546}, "sites": [["Rb", "1a", 0, 0, 0], ["Rb", "1b", "1/3", "2/3", 0.3306], ["Rb", "1c", "2/3", "1/3", 0.6646], ["U", "1a", 0, 0, 0.4976], ["U", "1b", "1/3", "2/3", 0.8309], ["Pu", "1c", "2/3", "1/3", 0.1673], ["O", "3d", 0.1703, 0.8297, 0.6689], ["O", "3d", 0.4937, 0.5063, 0.9877], ["O", "3d", 0.8361, 0.1639, 0.3377]], "relaxed_in": "r²SCAN+U (U = 1 eV on uranium and 1 eV on Pu)", "starting_structure": "a calculated one from the Alexandria database"}, "ground_state": {"method": "r²SCAN+U", "program": "dft", "energy_above_hull_meV_per_atom": 43, "magnetic_order": "antiferromagnetic", "kind_of_order_is_decided_in_this_method": false}, "notes_on_the_results": {"notes": ["The highest energy at which Rb 4p holds most of the states is −9.59 eV, and the next band begins 4.55 eV above that.", "The remaining notes are on the crystal's structure and ground state.", "The crystal's structure is within 0.1 Å of space group P-3m1.", "The crystal's relaxation began in space group P-3m1 with 15 atoms in the primitive cell, and didn't keep that symmetry.", "The magnetic order is undecided, since the lowest states are too close to rank with confidence.", "The electrons with a U may settle in several states, and this is the lowest that a search found in this cell."]}, "run_times": {"this_property": ["r²SCAN+U single point with density of states (30 atoms, 75 k-points, 484-point k-mesh for the density of states, spin-polarised): 6.1 min on 16 vCPUs (Intel Xeon)."]}}